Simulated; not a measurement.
{"formula": "Ba3Pd4Ge4", "space_group": "Immm", "property": "relaxed structure and formation energy", "method": {"name": "r²SCAN", "program": "dft", "known_error": "On alloys and other crystals with few anions or none in our tests, it missed measured formation enthalpies by 0.05 eV per atom and volumes by 1.5% on average. Its competing phases and elements may have used any of our builds. Put on one zero, their energies agreed within 0.13 meV per atom in nine of ten, but about one magnetic run in fifty ended in another state."}, "notes": ["A learned potential took the relaxation's first steps, and DFT finished it. No distortion of lower symmetry was looked for, except any that an order of spins or orbitals brings, so the crystal may be unstable against one.", "The hull is built from a list of measured and predicted phases of these elements, in the same method. Most of those were relaxed by a learned potential and then loosely by DFT, which in a few left the potential's cell as it was.", "In our tests the cohesive energies of 22 transition metals missed by 0.4 eV per atom on average, and a compound carries its elements' errors in proportion.", "The states at the Fermi level are averaged over about 0.1 eV.", "A label such as Ba1 counts that element's sites, in the structure's order.", "The formation energy is relative to bcc Ba, fcc Pd (ferromagnetic in r²SCAN, unlike the real metal; the moments lower that metal by about 10 meV per Pd atom) and diamond Ge.", "Our list of phases has no other structure of this formula, so none was compared."], "structure": {"cell": {"a": 4.482, "b": 4.668, "c": 25.175}, "sites": [["Ba", "2a", 0, 0, 0], ["Ba", "4j", 0.5, 0, 0.1466], ["Pd", "4i", 0, 0, 0.2475], ["Pd", "4j", 0.5, 0, 0.3983], ["Ge", "4i", 0, 0, 0.4511], ["Ge", "4j", 0.5, 0, 0.2951]], "relaxed_in": "r²SCAN", "before_relaxation": {"source": "a calculated one from the Open Quantum Materials Database", "space_group": "Immm", "cell": {"a": 4.509, "b": 4.668, "c": 25.563}, "sites": [["Ba", "2a", 0, 0, 0], ["Ba", "4j", 0.5, 0, 0.1464], ["Pd", "4i", 0, 0, 0.2485], ["Pd", "4j", 0.5, 0, 0.3997], ["Ge", "4i", 0, 0, 0.4512], ["Ge", "4j", 0.5, 0, 0.2966]]}}, "values": {"formation_energy_eV_per_atom": -0.723, "energy_above_hull_meV_per_atom": 51, "cohesive_energy_eV_per_atom": 4.18, "band_gap_eV": 0.0, "states_at_fermi_level_per_eV_per_atom": 0.51, "unenhanced_sommerfeld_coefficient_mJ_per_K2_per_mol_of_atoms": 1.2, "density_g_per_cm3": 7.11, "volume_Å3_per_atom": 23.94, "magnetic_order": "none", "dimensions_of_bonding": 3, "is_polar": false, "nearest_neighbours_Å": {"Ge–Ge": 2.46, "Pd–Ge": 2.54, "Ba–Ge": 3.39, "Ba–Pd": 3.39}, "neighbours": {"Ba1": "8 Ge at 3.46 Å and 4 Pd at 3.47 Å", "Ba2": "8 Pd (2 at 3.39, 4 at 3.43 and 2 at 3.54 Å) and 6 Ge (2 at 3.39 and 4 at 3.55 Å) [1 more Ge at 3.74 Å]", "Pd1": "4 Ge (2 at 2.54 and 2 at 2.57 Å), 4 Pd at 3.24 Å and 4 Ba (2 at 3.39 and 2 at 3.54 Å)", "Pd2": "3 Ge (1 at 2.60 and 2 at 2.61 Å) and 6 Ba (4 at 3.43 and 2 at 3.47 Å)", "Ge1": "1 Ge at 2.46 Å, 2 Pd at 2.61 Å and 6 Ba (2 at 3.39 and 4 at 3.46 Å)", "Ge2": "5 Pd (2 at 2.54, 2 at 2.57 and 1 at 2.60 Å) and 4 Ba at 3.55 Å [1 more Ba at 3.74 Å]"}, "lowest_mixture_of_other_formulas": [{"formula": "BaPdGe", "space_group": "P2_13", "share_of_atoms": 0.545, "formation_energy_eV_per_atom": -0.822, "structure_is_by_analogy": true}, {"formula": "BaPd2Ge2", "space_group": "Cmcm", "share_of_atoms": 0.455, "formation_energy_eV_per_atom": -0.717, "structure_is_from": "Alexandria"}], "energy_above_that_mixture_meV_per_atom": 51}, "notes_on_the_results": {"notes": ["The relaxed crystal is itself among the listed phases, one from OQMD.", "No lower state came from starting with parallel or opposed spins."]}, "run_times": {"relaxation_and_ground_state": ["The learned potential PET-MAD, first guess at the structure, which DFT may not use (11 atoms): 15 s on 4 vCPUs (AMD EPYC).", "r²SCAN single point, 9 runs (11 atoms): from 14 s (128 k-points, light settings) to 35 s (128 k-points, spin-polarised, light settings) on 4 vCPUs (AMD EPYC), summing to 3.8 min.", "r²SCAN single point, 3 runs: from 16 s (11 atoms, 432 k-points) to 34 s (22 atoms, 120 k-points, spin-polarised, light settings) on 16 vCPUs (AMD EPYC), summing to 80 s.", "r²SCAN relaxation, 2 runs (11 atoms, 5 steps): 12 s (144 k-points) and 23 s (432 k-points) on 16 vCPUs (AMD EPYC).", "r²SCAN single point with band energies (11 atoms, 200 k-points, bands at 147 k-points): 24 s on 16 vCPUs (AMD EPYC).", "Together these used 53 vCPU-minutes."]}}